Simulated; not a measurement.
{"material": "amorphous C₆₇H₃₃ at 2.654 g/cm³", "family": "covalent amorphous films", "design": {"base": "C", "second": "H", "second_percent": 33, "third": null, "third_percent": 0, "fourth": null, "fourth_percent": 0, "packing": 98}, "nominal_atomic_percent": {"C": 67.0, "H": 33.0}, "method": "One cell of this glass, which learned potentials quenched from the melt and DFT then relaxed. One cell's values scatter about the glass's. Springs hindered gas molecules from forming while it was hot, and where there is Si they also hinder any O from bonding to C or H. The density is an input. So fast a quench leaves far more dangling bonds than a real film has, and the composition may really crystallise or unmix. VASP then calculated the cells in r²SCAN+rVV10 at one k-point, without spin. A cell counts as relaxed if no force is over 0.15 eV/Å. A learned potential proposes how the ions follow a strain or a field, and directions in which it slides are pinned. That can leave one cell's modulus a fifth too high. The moduli are Voigt's averages, an upper bound. Neighbours are counted within 0.4 Å of the sum of their covalent radii but not across four-membered rings, and their means are over the atoms other than hydrogen. The mean bond length averages each kind of bond's median, and leaves out bonds to hydrogen. The formation energy is from the elements' crystals and molecules, whose runs had their own cutoff and k-meshes, with no correction. The electrons' responses are plain r²SCAN's. The spectrum is of independent electrons on a finer mesh, with the empty bands raised by HSE06's shift. The index is at 633 nm, from ε∞ in a finite field, with that spectrum's dispersion. A defect's absorption can pull a cell's index below √ε∞.", "check_against_measurements": {"summary": "Against measurements on deposited films, at their measured densities, this method's mean error, and its root-mean-square error in a change, were: Young's modulus 15% high and 31% (9 cases, and 4 with no value); index 31% high and 76% (10 cases, and 7 with no value); dielectric constant κ 4% low and 23% (13 cases, and 1 with no value). Over amorphous materials of all sorts, they were 1% high and 2% for 50 bond lengths, and 1% high and 13% for 53 coordination numbers. The index did no better than predicting no change. No formation energy or thermal conductivity was compared.", "properties": {"Young's modulus": {"bar": "missed, with an error in a change of 31%, against a bar of 22% and 143% for predicting no change", "least_change_taken_as_resolved": "37%"}, "dielectric constant κ": {"bar": "missed, with an error in a change of 23%, against a bar of 15% and 40% for predicting no change", "least_change_taken_as_resolved": "27%"}, "mean bond length": {"bar": "missed, with an error in a change of 2.7% among films, against a bar of 2% and 22% for predicting no change", "least_change_taken_as_resolved": "4%"}, "mean coordination number": {"bar": "missed, with an error in a change of 13% (15% among films), against a bar of 10% and 69% for predicting no change", "least_change_taken_as_resolved": "17%"}}, "failed": {"refractive index": "an error in a change of 76%, against a bar of 3.5% and 18% for predicting no change"}}, "atoms_in_the_cell": {"C": 86, "H": 42}, "density_g_per_cm3": 2.654, "youngs_modulus_gpa": 482.264, "mean_coordination": 3.791, "mean_bond_length_angstrom": 1.512, "formation_energy_ev_per_atom": 0.295, "pressure_gpa": 23.452, "bulk_modulus_gpa": 292.279, "shear_modulus_gpa": 196.843, "hse06_gap_between_levels_at_gamma_ev": 0.5, "failures": ["It gave no response to a field. Its gap in r²SCAN is under 0.25 eV, which is too narrow for a finite field."], "structure_from_the_learned_potential": {"cubic_cell_side_angstrom": 8.762, "positions_angstrom": {"C": [[5.695, 0.233, 6.101], [5.133, 3.139, 0.73], [5.753, 7.151, 4.121], [1.084, 4.831, 6.545], [7.256, 2.629, 6.229], [2.282, 6.784, 7.867], [3.384, 3.4, 6.872], [7.862, 1.544, 6.813], [7.87, 3.912, 0.819], [4.926, 0.841, 1.404], [0.749, 0.377, 8.414], [8.168, 7.13, 3.099], [5.606, 5.118, 8.318], [4.321, 2.268, 7.253], [6.032, 2.504, 5.339], [8.108, 2.009, 2.291], [5.428, 4.547, 1.018], [7.95, 5.832, 8.361], [4.731, 7.878, 8.199], [8.429, 8.2, 0.113], [1.422, 6.204, 0.275], [1.297, 2.614, 7.666], [2.129, 2.784, 6.399], [0.512, 2.358, 1.393], [3.722, 1.494, 4.977], [3.667, 2.448, 3.766], [7.094, 8.542, 8.218], [2.323, 5.951, 2.701], [7.171, 5.139, 4.245], [2.336, 2.06, 8.682], [0.21, 8.017, 4.029], [7.827, 2.443, 0.939], [4.88, 6.187, 4.885], [3.084, 3.864, 3.931], [1.619, 3.827, 4.22], [0.801, 4.093, 7.845], [0.05, 6.723, 0.063], [7.194, 4.237, 3.194], [5.454, 8.574, 4.649], [2.299, 5.628, 6.781], [0.279, 1.537, 7.55], [3.765, 6.724, 8.35], [4.819, 7.927, 6.712], [6.127, 0.641, 3.615], [4.617, 6.591, 2.024], [8.139, 4.356, 8.114], [6.185, 2.102, 3.866], [2.242, 6.654, 1.443], [3.661, 6.427, 1.01], [5.442, 0.089, 2.408], [2.42, 1.474, 5.787], [2.746, 0.417, 6.879], [5.002, 2.241, 1.695], [5.273, 7.463, 2.722], [0.58, 3.948, 1.34], [0.047, 5.679, 5.926], [1.43, 4.667, 0.293], [3.542, 8.231, 6.051], [4.303, 5.221, 1.815], [2.46, 6.778, 3.741], [7.286, 3.953, 6.879], [3.416, 4.722, 7.121], [3.853, 0.01, 4.678], [6.891, 4.669, 1.73], [4.937, 1.661, 5.975], [6.145, 7.482, 8.6], [3.106, 4.631, 2.615], [6.575, 6.242, 6.509], [5.129, 6.447, 6.329], [5.019, 2.686, 3.108], [1.247, 1.012, 5.015], [7.492, 2.789, 3.414], [2.762, 8.244, 3.661], [1.259, 3.663, 5.622], [5.917, 3.97, 7.435], [4.436, 5.658, 7.561], [7.076, 6.531, 3.885], [7.123, 0.252, 6.749], [1.705, 8.272, 7.494], [4.152, 0.31, 0.204], [7.389, 5.121, 5.845], [5.424, 2.753, 8.114], [6.609, 6.192, 8.025], [1.423, 1.276, 0.78], [3.438, 1.247, 7.973], [1.401, 0.177, 3.795]], "H": [[8.05, 0.947, 2.425], [1.245, 0.822, 2.952], [1.945, 0.701, 1.527], [5.185, 3.754, 3.135], [2.472, 4.406, 0.335], [0.029, 6.648, 6.402], [7.775, 8.356, 6.186], [2.929, 7.381, 5.919], [7.403, 1.822, 0.21], [0.529, 7.422, 4.859], [3.878, 6.316, 4.535], [2.013, 7.695, 1.616], [3.151, 8.469, 2.682], [5.303, 4.108, 6.567], [2.639, 6.019, 5.851], [0.264, 3.223, 5.642], [1.21, 3.024, 3.618], [3.3, 8.619, 0.705], [7.085, 5.729, 1.687], [2.244, 6.403, 4.711], [6.713, 0.618, 0.016], [3.026, 1.956, 3.028], [0.562, 1.797, 4.766], [0.014, 6.357, 2.641], [8.129, 2.737, 4.286], [2.65, 3.915, 1.951], [6.135, 1.948, 8.112], [7.051, 7.121, 6.147], [5.154, 5.179, 4.618], [8.269, 8.461, 1.152], [0.673, 0.445, 5.715], [0.405, 5.822, 4.922], [5.654, 3.512, 5.222], [3.602, 4.354, 4.736], [7.731, 7.725, 2.307], [7.132, 0.272, 3.614], [8.238, 8.663, 4.484], [0.63, 4.39, 2.315], [1.133, 4.715, 3.845], [1.013, 8.001, 6.701], [2.85, 2.82, 0.483], [6.252, 7.386, 0.9]]}}, "structure_relaxed_by_dft": {"cubic_cell_side_angstrom": 8.762, "positions_angstrom": {"C": [[5.694, 0.228, 6.1], [5.146, 3.139, 0.734], [5.752, 7.149, 4.135], [1.085, 4.829, 6.537], [7.257, 2.62, 6.233], [2.282, 6.78, 7.867], [3.386, 3.398, 6.874], [7.866, 1.537, 6.823], [7.875, 3.905, 0.819], [4.942, 0.841, 1.397], [0.757, 0.378, 8.433], [8.148, 7.144, 3.077], [5.617, 5.121, 8.321], [4.322, 2.269, 7.255], [6.018, 2.495, 5.343], [8.127, 2.021, 2.331], [5.439, 4.556, 1.023], [7.957, 5.837, 8.367], [4.729, 7.878, 8.197], [8.427, 8.207, 0.136], [1.428, 6.206, 0.275], [1.307, 2.619, 7.667], [2.122, 2.78, 6.401], [0.52, 2.355, 1.403], [3.711, 1.489, 4.981], [3.66, 2.447, 3.769], [7.096, 8.539, 8.22], [2.287, 5.952, 2.707], [7.169, 5.132, 4.234], [2.339, 2.065, 8.688], [0.199, 8.036, 3.997], [7.841, 2.43, 0.971], [4.883, 6.172, 4.895], [3.076, 3.865, 3.925], [1.609, 3.822, 4.211], [0.805, 4.098, 7.841], [0.05, 6.728, 0.08], [7.203, 4.238, 3.193], [5.451, 8.57, 4.644], [2.3, 5.624, 6.776], [0.28, 1.533, 7.564], [3.77, 6.719, 8.352], [4.813, 7.924, 6.71], [6.125, 0.639, 3.615], [4.613, 6.585, 2.04], [8.14, 4.352, 8.115], [6.18, 2.099, 3.871], [2.25, 6.655, 1.439], [3.658, 6.407, 1.007], [5.452, 0.083, 2.404], [2.408, 1.467, 5.791], [2.743, 0.421, 6.884], [5.008, 2.242, 1.699], [5.277, 7.459, 2.732], [0.578, 3.953, 1.34], [0.059, 5.687, 5.909], [1.431, 4.672, 0.291], [3.536, 8.235, 6.053], [4.282, 5.216, 1.803], [2.458, 6.792, 3.731], [7.289, 3.953, 6.868], [3.42, 4.716, 7.122], [3.853, 0.01, 4.673], [6.892, 4.667, 1.724], [4.932, 1.653, 5.981], [6.143, 7.48, 8.595], [3.09, 4.631, 2.609], [6.577, 6.247, 6.509], [5.124, 6.447, 6.336], [5.015, 2.682, 3.116], [1.236, 1.008, 5.016], [7.494, 2.79, 3.441], [2.759, 8.253, 3.653], [1.261, 3.658, 5.616], [5.917, 3.978, 7.421], [4.439, 5.656, 7.567], [7.077, 6.529, 3.887], [7.129, 0.243, 6.744], [1.698, 8.277, 7.503], [4.155, 0.312, 0.204], [7.398, 5.134, 5.826], [5.424, 2.759, 8.111], [6.616, 6.196, 8.018], [1.438, 1.27, 0.79], [3.439, 1.248, 7.979], [1.401, 0.194, 3.781]], "H": [[8.074, 0.955, 2.449], [1.259, 0.85, 2.946], [1.974, 0.696, 1.532], [5.177, 3.751, 3.138], [2.475, 4.413, 0.333], [0.048, 6.66, 6.375], [7.783, 8.362, 6.163], [2.931, 7.382, 5.923], [7.401, 1.774, 0.283], [0.522, 7.434, 4.824], [3.88, 6.29, 4.549], [2.023, 7.704, 1.591], [3.148, 8.483, 2.671], [5.306, 4.121, 6.562], [2.64, 6.003, 5.841], [0.268, 3.218, 5.64], [1.197, 3.015, 3.613], [3.308, 8.629, 0.719], [7.109, 5.725, 1.673], [2.309, 6.376, 4.696], [6.685, 0.61, 0.012], [3.01, 1.954, 3.034], [0.556, 1.798, 4.769], [0.006, 6.382, 2.608], [8.106, 2.758, 4.339], [2.628, 3.91, 1.948], [6.158, 1.973, 8.102], [7.044, 7.131, 6.16], [5.169, 5.16, 4.644], [8.266, 8.479, 1.173], [0.669, 0.418, 5.706], [0.423, 5.822, 4.902], [5.643, 3.503, 5.21], [3.598, 4.366, 4.722], [7.681, 7.731, 2.291], [7.133, 0.277, 3.596], [8.233, 8.687, 4.46], [0.646, 4.397, 2.316], [1.118, 4.719, 3.853], [1.004, 8.013, 6.705], [2.844, 2.83, 0.494], [6.239, 7.381, 0.898]]}}, "run_times": ["melt and quenches on learned NEPs in LAMMPS, and an anneal on PET-MAD-S 1.6, 6 runs (128 to 132 atoms): 4,743 to 6,124 s each on 4 vCPUs (Intel Xeon).", "r²SCAN+rVV10 relaxation in VASP, 6 runs (128 to 132 atoms): 309 to 1,400 s each on 16 vCPUs (AMD EPYC, Intel Xeon).", "r²SCAN response to a field in VASP, with no result, 2 runs: 52 to 75 s each on 16 vCPUs (AMD EPYC, Intel Xeon).", "r²SCAN+rVV10 elastic constants in VASP, 6 runs (128 to 132 atoms): 468 to 2,536 s each on 16 vCPUs (AMD EPYC, Intel Xeon).", "HSE06 levels in VASP, 4 runs (128 to 132 atoms): 53 to 348 s each on 16 vCPUs (AMD EPYC, Intel Xeon).", "r²SCAN optical spectrum in VASP, 4 runs (128 to 132 atoms): 260 to 953 s each on 16 vCPUs (AMD EPYC, Intel Xeon).", "r²SCAN response to a field in VASP, 2 runs (128 to 132 atoms): 627 to 1,078 s each on 16 vCPUs (AMD EPYC, Intel Xeon).", "r²SCAN+rVV10 force constants in VASP, 2 runs (128 to 132 atoms): 474 to 501 s each on 16 vCPUs (AMD EPYC, Intel Xeon)."]}